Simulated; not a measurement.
{"formula": "FrFe(SeO4)2", "space_group": "R-3", "property": "Bader charges", "method": {"name": "r²SCAN+U (U = 2.5 eV on Fe), with Bader's analysis of the density", "program": "our DFT code", "known_error": "In our tests on over 100 crystals, our DFT code's and VASP's mean charges of an element differed by 0.01 e in the median, and by about 0.3 e at most, in perchlorates, where our DFT code's match a calculation with all the electrons."}, "notes": ["A Bader charge is not an oxidation state: in a salt it's usually smaller, and in an alloy it also counts how the atoms share the space.", "Our own script averages the atoms' charges, and gives any maximum of the density on a bond between two like atoms of a non-metal or metalloid to those atoms.", "The values leave out spin–orbit coupling.", "The remaining notes are on the crystal's structure and ground state.", "Rough estimates, from structures that learned potentials relaxed, put some other structures of this formula higher, and DFT didn't calculate them.", "Nearly all the compounds of Fr from which the hull is built are copies of like elements' compounds, so a missing competing phase is likelier than usual.", "In our tests on oxides, the gap in r²SCAN with a U missed measured ones by 0.5 eV on average, and was about as often too wide as too narrow.", "r²SCAN+U can choose the wrong magnetic order, or give one to a crystal that really has none."], "caution": "The crystal's structure or ground state is in some doubt; see the notes after the results.", "structure": {"cell": {"a": 5.056, "c": 27.849}, "sites": [["Fr", "3a", 0, 0, 0], ["Fe", "3b", 0, 0, 0.5], ["Se", "6c", 0, 0, 0.2281], ["O", "6c", 0, 0, 0.2863], ["O", "18f", 0.0076, 0.3751, 0.8757]], "relaxed_in": "r²SCAN+U (U = 2.5 eV on Fe)", "starting_structure": "a guess, made by putting other elements into another crystal's structure, with its cell estimated from like compounds, by learned potentials and a fit to DFT's volumes"}, "values": {"mean_charges_e": {"Fr": 0.94, "Fe": 2.06, "Se": 3.0, "O": -1.12}, "mean_basin_volumes_Å3": {"Fr": 42.5, "Fe": 7.5, "Se": 8.4, "O": 16.4}}, "ground_state": {"method": "r²SCAN+U", "program": "our DFT code", "energy_above_hull_meV_per_atom": 0, "magnetic_order": "antiferromagnetic", "kind_of_order_is_decided_in_this_method": false}, "notes_on_the_results": {"notes": ["The basins leave out 4% of the cell, where the density is under 0.001 electrons per bohr³.", "The remaining notes are on the crystal's structure and ground state.", "The magnetic order is undecided, since the lowest states are too close to rank with confidence.", "The gap depends on the order: in r²SCAN+U and on the same k-points, another state, with a net moment of 5.0 μB per formula unit, has a gap that is 0.10 eV narrower."]}, "run_times": {"this_property": ["Our DFT code, r²SCAN+U single point with Bader charges (24 atoms, 128 k-points, spin-polarised): 2.0 min on 16 vCPUs (Intel Xeon)."]}}